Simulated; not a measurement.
{"formula": "SrGe3", "space_group": "I4/mmm", "property": "optical response and colour of a metal", "method": {"name": "r²SCAN", "program": "dft", "known_error": "In our tests on 21 metals, its reflectance near 633 nm missed the measured one by 4 percentage points in the median, but by 19 to 28 in copper, TiN and AuAl₂, and in an earlier test by 38 in VN."}, "notes": ["The spectrum is that of independent particles, without local fields or spin–orbit coupling. The free electrons' damping isn't calculated, but taken as 0.1 eV. The transitions between bands are smeared by 0.1 eV, and their lifetimes, which would smooth peaks and dips, are left out.", "The lowest plasmon is taken as the first energy at which ε₁ rises through zero with an ε₂ under 2, or under 5 if that zero is sharp. The strongest peak of energy loss can lie far higher. Over 8 eV ε₁ often grazes zero, so the plasmon can be many eV wide, and another zero could have counted. Its energy hasn't been tested against measurement.", "The remaining notes are on the crystal's structure and ground state.", "A real form can lie above another if it is made at high pressure or temperature. DFT can also misrank two forms, as r²SCAN puts rutile above anatase, and hcp Co above bcc."], "caution": "The crystal's structure or ground state is in some doubt; see the notes after the results.", "structure": {"cell": {"a": 7.761, "c": 12.101}, "sites": [["Sr", "4d", 0, 0.5, 0.25], ["Sr", "4e", 0, 0, 0.1719], ["Ge", "8i", 0.3383, 0, 0], ["Ge", "16m", 0.1819, 0.1819, 0.3957]], "relaxed_in": "r²SCAN", "starting_structure": "a calculated one from the Materials Project"}, "values": {"unscreened_plasma_energy_of_free_electrons_eV": 4.86, "least_unscreened_plasma_energy_over_polarisations_eV": 2.54, "polarisation_of_plasmon_and_onset": "across c", "lowest_plasmon_eV": 14.29, "interband_onset_eV": null, "reflectance_percent": {"450 nm": 54, "550 nm": 62, "633 nm": 66, "650 nm": 66}, "permittivity_at_633_nm": {"ε1": -5.6, "ε2": 15}, "dip_in_reflectance": {"wavelength_nm": 470, "reflectance_percent": 54}, "interband_ε2": {"0.5 eV": 125, "0.75 eV": 55, "1 eV": 30, "1.25 eV": 24, "1.5 eV": 20, "2 eV": 15, "3 eV": 15, "5 eV": 6.3}, "plasmonic_quality_−ε1/ε2_at_633_nm": 0.38, "colour_CIELAB": {"L*": 83, "a*": 1, "b*": 7, "C*": 7}, "sunlight_absorbed_by_an_opaque_piece_percent": 34, "daylight_through_a_10_nm_film_percent": 24, "width_of_hyperbolic_range_eV": 0.22, "absorption_of_a_small_sphere_in_water_um2_per_um3": {"400 to 700 nm": 14, "700 to 1350 nm": 3.3}, "mean_interband_ε2_from_800_to_2500_nm": 43}, "ground_state": {"method": "r²SCAN", "program": "dft", "energy_above_hull_meV_per_atom": 144, "magnetic_order": "none"}, "notes_on_the_results": {"notes": ["A reflectance is a flat surface's at normal incidence, and the colour is that of its mirror reflection in daylight. They and ε are means over polarisations. The film is free-standing, and the sunlight is AM1.5G. The sphere is far smaller than the wavelength, and a value for a range is a mean over photon energy. The dip is the lowest clear local minimum from 390 to 750 nm, and its place is only rough.", "The crystal is so anisotropic that the film is calculated from the whole tensor of ε, and not from its mean. The film's value is the daylight that passes through flat grains which are much wider than the wavelength, averaged over all their orientations, for unpolarised light that falls face on. A single crystal 10 nm thick would pass 22 to 28%, depending on its orientation. A film whose grains are far smaller than its thickness would pass 24%, by Bruggeman's effective medium. We haven't tested either model of the grains against a measured film, and grains of a size between them can give a value outside both.", "The free electrons' plasma energy is 4.86 eV (5.7 across c and 2.5 along c). The plasmon is given for light polarised across c, where the crystal conducts best. With the transitions between bands, the lowest plasmon lies at 14.29 eV, where that polarisation's ε₁ rises through zero and ε₂, with the free electrons' part, is 0.23.", "For light polarised across c, the ε₂ of the transitions between bands is already over 1 at 0.3 eV, the lowest energy that is looked at, so no onset is given. A clear window, in which it stays under 1 just above the plasmon, is looked for only where the plasmon lies under 5 eV.", "At 633 nm, by axis, ε is −17 + 14i across c and 17 + 16i along c. Depending on the polarisation, it reflects 76% across c and 46% along c, a contrast of 30 points.", "The absorption of a small sphere of it in water has no strong, clear peak between 0.5 and 5 eV, but rises to 82 μm² per μm³ by 5 eV. The sphere's plasmon needs ε₁ near −3.5 and a small ε₂.", "From 1.78 eV to 2.00 eV the crystal is hyperbolic: ε₁ is negative for one polarisation and positive for another, and in both larger in size than ε₂. The loss matters least at 1.92 eV, where ε is −18 + 15i across c and 16 + 14i along c. Its lower end is set by the positive ε₁, and just beyond it ε is 13 + 13i along c. Its upper end is set by the positive ε₁, and just beyond it ε is 17 + 18i along c.", "The remaining notes are on the crystal's structure and ground state.", "Another structure of this formula, one built by analogy with a form of BaGe₃, in space group P6_3/mmc, lies 11 meV per atom below the crystal."]}, "run_times": {"this_property": ["r²SCAN single point with independent-particle optics (16 atoms, 200 k-points, 122 empty bands): 35 min on 4 vCPUs (AMD EPYC)."]}}